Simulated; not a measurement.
{"formula": "TmBO3", "space_group": "C2/c", "property": "relaxed structure and formation energy", "method": {"name": "r²SCAN", "program": "our DFT code", "known_error": "On compounds of trivalent lanthanides with 4f in the core in our tests, it missed measured volumes by 1.5% and five formation enthalpies by 0.1 eV per atom on average. Its competing phases and elements may have used any of our builds. Put on one zero, their energies agreed within 0.13 meV per atom in nine of ten, but about one magnetic run in fifty ended in another state."}, "notes": ["A learned potential took the relaxation's first steps, and DFT finished it. No distortion of lower symmetry was looked for, except any that an order of spins or orbitals brings, so the crystal may be unstable against one.", "The hull is built from a list of measured and predicted phases of these elements, in the same method. Most of those were relaxed by a learned potential and then loosely by DFT, which in a few left the potential's cell as it was.", "A label such as Tm1 counts that element's sites, in the structure's order.", "Tm is calculated as trivalent, with its 4f electrons held in the core, so their moment and levels are left out. Its PAW file is pslibrary's, regenerated with an added f projector that was set by agreement with VASP.", "Holding 4f in the core leaves false steps in formation energy from one lanthanide to the next. In our tests against measurement, and relative to La₂O₃, the sesquioxides in plain r²SCAN are bound too weakly by 0.4 eV for each Pr, 0.25 for Nd and 0.1 for Sm, and too strongly by up to 0.1 for Tb to Er and 0.2 for Tm. Gd's and Lu's, with 4f in the valence, are 0.15 and 0.2 too weak on that scale. The steps are smaller in alloys. The energy above the hull mostly cancels these steps. A frozen 4f shell overstates the lanthanides' contraction. In our r²SCAN tests against measured cells, insulators' volumes were typically 2% too large with Pr or Nd and 1 to 2% too small with Dy to Tm, against 0.5% too large with Y, La or Lu. Tm's empty 4f level may really lie below the conduction band, and narrow the gap.", "The gap in r²SCAN is usually too narrow, unless a real 4f level lies inside it."], "values": {"formation_energy_eV_per_atom": -3.434, "energy_above_hull_meV_per_atom": 0, "band_gap_eV": 6.36, "gap_is_direct": false, "least_direct_gap_eV": 6.39, "density_g_per_cm3": 7.25, "volume_Å3_per_atom": 10.43, "magnetic_order_without_4f_moments": "none", "dimensions_of_bonding": 3, "is_polar": false, "nearest_neighbours_Å": {"B–O": 1.44, "Tm–O": 2.19}, "neighbours": {"Tm1 and Tm2": "8 O at 2.19 to 2.42 Å", "B1 and B2": "4 O at 1.44 to 1.50 Å", "O1 and O3": "2 B at 1.50 Å (130° apart) and 2 Tm at 2.29 to 2.31 Å", "O2, O4 and O5": "1 B at 1.44 to 1.45 Å and 3 Tm at 2.19 to 2.42 Å"}, "shortest_distances_of_other_pairs_Å": {"Tm–Tm": 3.66}, "lowest_mixture_of_other_formulas": [{"formula": "Tm3B5O12", "space_group": "Pmna", "share_of_atoms": 0.8, "formation_energy_eV_per_atom": -3.219, "structure_is_from": "the Materials Project"}, {"formula": "Tm2O3", "space_group": "Ia-3", "share_of_atoms": 0.2, "formation_energy_eV_per_atom": -4.015, "structure_is_from": "the Materials Project"}], "energy_above_that_mixture_meV_per_atom": -56}, "measured": ["Measured on TmBO3 (P63/mcm): volume 10.88 Å³/atom (diffraction)."], "structure": {"cell": {"a": 11.15, "b": 6.448, "c": 9.44, "beta": 112.76}, "sites": [["Tm", "4c", 0.25, 0.25, 0], ["Tm", "8f", 0.0855, 0.2443, 0.4994], ["B", "4e", 0, 0.8263, 0.25], ["B", "8f", 0.1209, 0.4613, 0.2466], ["O", "4e", 0, 0.3626, 0.25], ["O", "8f", 0.0489, 0.0641, 0.8935], ["O", "8f", 0.1097, 0.3072, 0.7481], ["O", "8f", 0.1256, 0.4075, 0.1001], ["O", "8f", 0.2241, 0.4059, 0.3896]], "relaxed_in": "r²SCAN", "before_relaxation": {"source": "a guess, made by putting other elements into another crystal's structure, and relaxing or resizing it with learned potentials", "space_group": "C2/c", "cell": {"a": 11.181, "b": 6.465, "c": 9.462, "beta": 112.77}, "sites": [["Tm", "4c", 0.25, 0.25, 0], ["Tm", "8f", 0.0856, 0.244, 0.4994], ["B", "4e", 0, 0.8254, 0.25], ["B", "8f", 0.1206, 0.4615, 0.2466], ["O", "4e", 0, 0.3624, 0.25], ["O", "8f", 0.0488, 0.0645, 0.8934], ["O", "8f", 0.1098, 0.3071, 0.7481], ["O", "8f", 0.1258, 0.4075, 0.1006], ["O", "8f", 0.224, 0.4061, 0.3896]]}}, "notes_on_the_results": {"notes": ["Through its 8 O, each Tm shares edges with 6 Tm and 4 B, and corners with 2 Tm and 2 B. Through its 4 O, each B shares edges with 4 Tm, and corners with 2 Tm and 2 B (B–O–B 130°).", "The formation energy is relative to hcp Tm (taken without spin, though weak 5d moments would lower that metal by about 25 meV per atom in r²SCAN with 4f frozen), α-rhombohedral B and O₂ molecules.", "Only estimates put some other structures of this formula higher, so one may still be lower. They rest partly on a stored DFT result in VASP's r²SCAN, shifted by a fit to the scale of our DFT code's r²SCAN, and partly on structures that a learned potential relaxed, and DFT didn't. The nearest are in space groups Cmcm, R-3c and P6_3/mcm, and are estimated to lie about 5, 30 and 375 meV per atom higher.", "The relaxed crystal is itself among the listed phases, one built by analogy with a form of ErBO₃.", "No moments survive from a start with parallel spins.", "The band gap is indirect, from a point near k = (0.33, 0, 0.19) to the zone-boundary point k = (1, 0, 0). The least direct gap lies at the zone-boundary point k = (1, 0, 0). Here k is in the reciprocal axes of the conventional cell."]}, "run_times": {"relaxation_and_ground_state": ["The learned potential PET-OMat, first guess at the structure, which DFT may not use (30 atoms): 13 s on 4 vCPUs (AMD EPYC).", "Our DFT code, r²SCAN single point, 2 runs (30 atoms): 17 s (144 k-points) and 20 s (30 k-points, spin-polarised) on 16 vCPUs (Intel Xeon).", "Our DFT code, r²SCAN relaxation (30 atoms, 30 k-points, 5 steps): 11 s on 16 vCPUs (Intel Xeon).", "Our DFT code, r²SCAN single point with band energies, 2 runs (30 atoms, 30 k-points): 11 s (bands at 15 k-points) and 20 s (bands at 78 k-points) on 16 vCPUs (Intel Xeon).", "Together these used 22 vCPU-minutes."]}}